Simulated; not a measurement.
{"formula": "V2MoAu", "space_group": "P4/nmm", "property": "relaxed structure and formation energy", "method": {"name": "r²SCAN", "program": "our DFT code", "known_error": "On magnetic metals in our tests, it missed measured formation enthalpies by 0.08 eV per atom and volumes by 2% on average. Its competing phases and elements may have used any of our builds. Put on one zero, their energies agreed within 0.13 meV per atom in nine of ten, but about one magnetic run in fifty ended in another state."}, "notes": ["A learned potential took the relaxation's first steps, and DFT finished it. No distortion of lower symmetry was looked for, except any that an order of spins or orbitals brings, so the crystal may be unstable against one.", "The values with spin–orbit coupling rest on a further run, with no atom moved and the spins started along c. All the others leave it out. In our tests on six compounds, our DFT code and VASP differed by 0.01 eV per atom on average in the coupling's effect on the formation energy.", "The hull is built from a list of measured and predicted phases of these elements, in the same method. Most of those were relaxed by a learned potential and then loosely by DFT, which in a few left the potential's cell as it was.", "In our tests the cohesive energies of 22 transition metals missed by 0.4 eV per atom on average, and a compound carries its elements' errors in proportion.", "The states at the Fermi level are averaged over about 0.1 eV.", "A label such as V1 counts that element's sites, in the structure's order.", "The formation energy is relative to bcc V, bcc Mo and fcc Au.", "Our list of phases has no other structure of this formula, so none was compared.", "r²SCAN can give a metal moments that are too large, or that the real one lacks, and can choose the wrong order."], "values": {"formation_energy_eV_per_atom": -0.096, "energy_above_hull_meV_per_atom": 44, "cohesive_energy_eV_per_atom": 4.7, "band_gap_eV": 0.0, "states_at_fermi_level_per_eV_per_atom": 0.68, "unenhanced_sommerfeld_coefficient_mJ_per_K2_per_mol_of_atoms": 1.6, "density_g_per_cm3": 10.98, "volume_Å3_per_atom": 14.93, "magnetic_order": "antiferromagnetic", "kind_of_order_is_decided_in_this_method": true, "net_moment_μB_per_formula_unit": 0.0, "formation_energy_with_spin_orbit_eV_per_atom": -0.107, "band_gap_with_spin_orbit_eV": 0.0, "states_at_fermi_level_with_spin_orbit_per_eV_per_atom": 0.71, "dimensions_of_bonding": 3, "is_polar": false, "nearest_neighbours_Å": {"V–Mo": 2.61, "V–Au": 2.71}, "neighbours": {"V1": "5 Mo (4 at 2.64 and 1 at 3.03 Å) and 9 V (4 at 2.69, 1 at 2.90 and 4 at 3.10 Å)", "V2": "4 Mo at 2.61 Å, 4 Au at 2.71 Å and 5 V (1 at 2.90 and 4 at 3.10 Å)", "Mo": "9 V (4 at 2.61, 4 at 2.64 and 1 at 3.03 Å), 1 Au at 3.02 Å and 4 Mo at 3.10 Å", "Au": "4 V at 2.71 Å, 8 Au (4 at 2.90 and 4 at 3.10 Å) and 1 Mo at 3.02 Å"}, "lowest_mixture_of_other_formulas": [{"formula": "V4Mo5", "space_group": "C2/m", "share_of_atoms": 0.45, "formation_energy_eV_per_atom": -0.135, "structure_is_from": "OQMD"}, {"formula": "V3Au", "space_group": "Pm-3n", "share_of_atoms": 0.28, "formation_energy_eV_per_atom": -0.121, "structure_is_from": "the Materials Project"}, {"formula": "VAu2", "space_group": "Immm", "share_of_atoms": 0.27, "formation_energy_eV_per_atom": -0.168, "structure_is_from": "the Materials Project"}], "energy_above_that_mixture_meV_per_atom": 44}, "structure": {"origin_choice": 2, "cell": {"a": 3.096, "c": 12.459}, "sites": [["V", "2c", 0.25, 0.25, 0.0625], ["V", "2c", 0.25, 0.25, 0.2954], ["Mo", "2c", 0.25, 0.25, 0.8191], ["Au", "2c", 0.25, 0.25, 0.5765]], "relaxed_in": "r²SCAN", "before_relaxation": {"source": "a calculated one from the Alexandria database", "space_group": "P4/nmm", "origin_choice": 2, "cell": {"a": 3.112, "c": 12.56}, "sites": [["V", "2c", 0.25, 0.25, 0.0622], ["V", "2c", 0.25, 0.25, 0.2935], ["Mo", "2c", 0.25, 0.25, 0.8199], ["Au", "2c", 0.25, 0.25, 0.5773]]}}, "run_times": {"relaxation_and_ground_state": ["The learned potential PET-OMat, first guess at the structure, which DFT may not use (8 atoms): 8 s on 4 vCPUs (AMD EPYC).", "Our DFT code, r²SCAN single point, 14 runs: from 10 s (8 atoms, 392 k-points, light settings) to 55 s (8 atoms, 726 k-points, spin-polarised) on 4 vCPUs (AMD EPYC), summing to 6.8 min.", "Our DFT code, r²SCAN relaxation, 2 runs (8 atoms, 288 k-points, spin-polarised): 14 s (7 steps) and 16 s (5 steps) on 16 vCPUs (AMD EPYC).", "Our DFT code, r²SCAN single point, 4 runs (16 atoms, spin-polarised, light settings): from 44 s (196 k-points) to 2.7 min (200 k-points) on 16 vCPUs (AMD EPYC), summing to 7.0 min.", "Our DFT code, r²SCAN single point with band energies (8 atoms, 726 k-points, bands at 198 k-points, spin-polarised): 26 s on 16 vCPUs (AMD EPYC).", "Our DFT code, r²SCAN single point with density of states (8 atoms, 200 k-points, 1,600-point k-mesh for the density of states, spin-polarised): 16 s on 16 vCPUs (AMD EPYC).", "Our DFT code, r²SCAN+SOC single point with density of states (8 atoms, 200 k-points, 1,600-point k-mesh for the density of states): 39 s on 16 vCPUs (AMD EPYC).", "Together these used 2.8 vCPU-hours."]}}